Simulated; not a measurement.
{"formula": "CdS", "space_group": "F-43m", "property": "elastic stiffness", "method": {"name": "r²SCAN, from the stresses under strains of about 1% with the atoms relaxed, at 0 K", "program": "dft", "known_error": "In our tests of r²SCAN on semiconductors and insulators without moments, the bulk modulus was typically 6% from the measured one (167 crystals), and the shear modulus 4%, mostly too high (57)."}, "notes": ["The constants are the independent ones, in Voigt's notation.", "The first three moduli are a polycrystal's, as Hill's means of Reuss's and Voigt's bounds, and they give the sound speeds and the Debye temperature. The hydrostatic bulk modulus is a single crystal's, in the limit of zero pressure. The minimum conductivity is Cahill's estimate of what vibrations alone would carry in the same solid fully disordered, at high temperature, and isn't the crystal's.", "An elastically stable crystal can still have unstable vibrations.", "The remaining notes are on the crystal's structure and ground state.", "The gap in r²SCAN is typically 20 to 30% too narrow, by our tests."], "structure": {"cell": {"a": 5.878}, "sites": [["Cd", "4a", 0, 0, 0], ["S", "4c", 0.25, 0.25, 0.25]], "relaxed_in": "r²SCAN", "starting_structure": "a measured one from the Crystallography Open Database"}, "values": {"bulk_modulus_GPa": 60.5, "shear_modulus_GPa": 17.1, "young_modulus_GPa": 46.8, "poisson_ratio": 0.37, "elastically_stable": true, "elastic_constants_GPa": {"C11": 72.7, "C12": 54.3, "C44": 25.8}, "density_g_per_cm3": 4.72, "hydrostatic_bulk_modulus_GPa": 60.5, "bulk_modulus_bounds_GPa": [60.5, 60.5], "shear_modulus_bounds_GPa": [15.0, 19.2], "universal_anisotropy_index": 1.4, "bulk_over_shear_modulus": 3.54, "young_moduli_along_x_y_z_GPa": [26.3, 26.3, 26.3], "linear_compressibilities_along_x_y_z_per_TPa": [5.52, 5.52, 5.52], "longitudinal_sound_speed_km_per_s": 4.2, "transverse_sound_speed_km_per_s": 1.9, "mean_sound_speed_km_per_s": 2.14, "debye_temperature_K": 217, "minimum_lattice_thermal_conductivity_W_per_m_K": 0.52}, "measured": ["Measured on CdS (P63mc): Debye temperature 215 K (from elastic constants, low-temperature limit, T = 0).", "Measured on CdS (wurtzite, P63mc): Debye temperature 219 K (0 K).", "Measured on CdS (hexagonal, P63mc): Poisson's ratio 0.38 (polycrystal, 293 K).", "Measured on CdS (hexagonal, P63mc): Poisson's ratio 0.38 (293 K, polycrystal average from single-crystal data).", "Measured on CdS (hexagonal, P63mc): Young's modulus 42 GPa (293 K, polycrystal average from single-crystal data).", "Measured on CdS (hexagonal, P63mc): Young's modulus 42 GPa (polycrystal, 293 K).", "Measured on CdS (P63mc): bulk modulus 64.3 GPa.", "Measured on CdS (greenockite, P63mc): bulk modulus 62.7 GPa (single crystal, 298 K, adiabatic).", "Measured: density 4.826 g/cm³ (sphalerite).", "Measured: density 4.82 g/cm³ (cubic).", "Measured on CdS (wurtzite, P63mc): longitudinal speed of sound 4.24 km/s.", "Measured on CdS (P63mc): longitudinal speed of sound 4.5 km/s (single crystal, 300 K, piezoelectrically active mode).", "Measured on CdS (hexagonal, point group 6mm, P63mc): longitudinal speed of sound 4500 m/s (single crystal, extensional mode).", "Measured on CdS (hexagonal, P63mc): shear modulus 15 GPa (293 K, polycrystal average from single-crystal data).", "Measured on CdS (hexagonal, P63mc): shear modulus 15 GPa (polycrystal, 293 K).", "Measured on CdS (P63mc): shear modulus 15 GPa.", "Measured on CdS (hexagonal, point group 6mm, P63mc): transverse speed of sound 1800 m/s (single crystal, shear mode).", "Measured on CdS (hexagonal, class 6mm, P63mc): transverse speed of sound 1800 m/s (piezoelectrically stiffened shear mode v4D)."], "ground_state": {"method": "r²SCAN", "program": "dft", "energy_above_hull_meV_per_atom": 0, "magnetic_order": "none"}, "run_times": {"this_property": ["r²SCAN relaxation in a fixed cell for the elastic constants, 2 runs (2 atoms, 7×7×7 k-mesh, 3 steps): 15 s each on 4 vCPUs (Intel Xeon)."]}}